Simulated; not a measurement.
{"formula": "Co(C10H8N2)(C2O4)", "space_group": "C2", "property": "effective masses", "method": {"name": "r²SCAN+rVV10 without spin–orbit coupling or phonons, as the bare bands' conductivity masses, averaged over each edge's carriers at 300 K", "program": "The DFT code and BoltzTraP2 26.3.1", "known_error": "We have no test on magnets or on bands as narrow as its electrons' and holes', whose masses depend strongly on the functional, and whose real carriers often hop as small polarons."}, "notes": ["A carrier's mass is the harmonic mean over directions.", "The distance to the next band is the least at one k-point, among the states within 0.1 eV of the edge.", "The moments are held in their order, which a real crystal may have lost at 300 K. Another order, even of nearly the same energy, can halve or double a heavy mass.", "Values are capped at 50 mₑ. A heavier mass is only rough, and the interpolation's noise can make it far too light.", "The remaining notes are on the crystal's structure and ground state.", "Without a U, the gap in r²SCAN+rVV10 of a compound with moments on an open d shell can be several times too narrow.", "r²SCAN+rVV10 can choose the wrong magnetic order, or give one to a crystal that really has none."], "caution": "Some of these results are doubtful; see the notes after them.", "structure": {"cell": {"a": 15.517, "b": 5.387, "c": 10.79, "beta": 133.45}, "sites": [["N", "4c", 0.1863, 0, 0.187], ["H", "4c", 0.0835, 0.601, 0.7768], ["H", "4c", 0.0866, 0.4012, 0.3928], ["H", "4c", 0.1934, 0.9078, 0.3791], ["H", "4c", 0.1966, 0.093, 0.0122], ["Co", "2a", 0, 0.9991, 0], ["C", "4c", 0.001, 0.499, 0.0728], ["C", "4c", 0.0653, 0.5009, 0.5652], ["C", "4c", 0.1287, 0.554, 0.7361], ["C", "4c", 0.1305, 0.4478, 0.5225], ["C", "4c", 0.2468, 0.9497, 0.3509], ["C", "4c", 0.2485, 0.0512, 0.1456], ["O", "4c", 0.0021, 0.2917, 0.127], ["O", "4c", 0.0023, 0.7065, 0.1271]], "relaxed_in": "r²SCAN+rVV10", "starting_structure": "a measured one from the Crystallography Open Database"}, "values": {"electron_mass_mₑ": 6.1, "electron_masses_by_direction_mₑ": {"normal to the bc plane": 2.6, "along c": 13, "along b": 33}, "electron_mass_within_layers_mₑ": 4.8, "electron_density_of_states_mass_mₑ": 7.7, "effective_density_of_conduction_states_at_300_K_per_cm3": 5.4e+20, "distance_to_the_next_conduction_band_of_its_spin_eV": 0.06, "hole_mass_mₑ": 5.1, "hole_masses_by_direction_mₑ": {"along b": 1.7, "at 11° from the normal to the bc plane": "over 50", "at 11° from c": "over 50"}, "hole_mass_within_layers_mₑ": 3.4, "hole_density_of_states_mass_mₑ": 6.9, "effective_density_of_valence_states_at_300_K_per_cm3": 4.5e+20, "distance_to_the_next_valence_band_of_its_spin_eV": 0.17}, "ground_state": {"method": "r²SCAN+rVV10", "program": "dft", "energy_above_hull_meV_per_atom": 207, "magnetic_order": "antiferromagnetic"}, "notes_on_the_results": {"notes": ["Holes: 1.71 mₑ along b, 990 at 11° from the normal to the bc plane and 6000 at 11° from c, with a harmonic mean of 5.12. Within the layers the mass runs from 1.71 mₑ along b to 1000 normal to the bc plane, with a harmonic mean of 3.41, or 3.31 with the heavier counted as 50. Their density-of-states mass, with all bands and valleys, is 6.85 mₑ. At the edge's own wavevector, the next band of its spin lies 0.30 eV lower. Among the states within 0.1 eV of the edge, that vertical distance falls to about 0.17 eV.", "The gap of these bands, 1.45 eV, is well under HSE06's, 3.12, but HSE06 can overstate the gaps of such compounds, so either may be the nearer.", "The magnetic cell is twice as large as the crystal's primitive cell. That folds the bands, so the next band can be the same one, brought from another wavevector.", "The remaining notes are on the crystal's structure and ground state.", "The crystal's structure is within 0.1 Å of space group I222.", "The crystal's relaxation began in space group Imm2 with 27 atoms in the primitive cell, and didn't keep that symmetry."]}, "run_times": {"this_property": ["r²SCAN+rVV10 single point with band energies, 5 runs (54 atoms, 80 k-points, spin-polarised): from 95 s (bands at 28 k-points) to 6.0 min (bands at 320 k-points) on 16 vCPUs (AMD EPYC), summing to 18 min.", "BoltzTraP2, band interpolation and Boltzmann transport (54 atoms, 14 bands, 436 irreducible k-points): 7 s on 4 vCPUs (AMD EPYC).", "Together these used 4.9 vCPU-hours."]}}